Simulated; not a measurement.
{"formula": "TbCu4Au", "space_group": "F-43m", "property": "orbital make-up of the electronic states", "method": {"name": "r²SCAN, with Löwdin's projections of the states", "program": "our DFT code", "known_error": "In our tests on 61 crystals, our DFT code and VASP agreed within 0.05 eV on a centre and 1 point on a share nine times in ten, but another choice of orbitals often changes a share by 10 to 60% of itself, and typically moves a centre by 0.1 eV, or by 0.3 for an early metal's d and 0.7 for a metal's p."}, "notes": ["Our DFT code projects the states on free atoms' orbitals, made orthogonal by Löwdin's method, and our own script averages over energy, so counts and shares are approximate.", "A shell's centre is the mean energy of the middle 80% of its filled states, over all its element's atoms, and its marks are the means around their 10% and 90% points. Its count includes its share of the bonds, so a formally empty shell has one too.", "Energies are from the Fermi level, and states are counted down to −12 eV, or −17 for Tb 5d. A shell may have gaps between its marks, so its centre is a mean and needn't be a level. Weight in a distant band can pull a mark far out, and the centre too.", "Densities of states are of both spins, and are converged to about 5%, except beside narrow peaks and in dips. Those at the Fermi level are averaged over about 0.1 eV, so beside a steep edge they take in its tail.", "The d shell of Tb is wide enough to take in part of the neighbours' states, so its weight in the filled states and at the Fermi level can be too high.", "These states are calculated without spin–orbit coupling, which would split Au 5d.", "The remaining notes are on the crystal's structure and ground state.", "Tb is calculated as trivalent, with its 4f electrons held in the core, so their moment and levels are left out. Its PAW file is pslibrary's, regenerated with an added f projector that was set by agreement with VASP.", "The ground state's values with spin–orbit coupling are our DFT code's without it, plus the changes that VASP finds in r²SCAN, since our DFT code can't add it with our PAW files that hold 4f electrons in the core."], "caution": "Some of these results are doubtful; see the notes after them.", "structure": {"cell": {"a": 7.065}, "sites": [["Tb", "4a", 0, 0, 0], ["Cu", "16e", 0.624, 0.624, 0.624], ["Au", "4c", 0.25, 0.25, 0.25]], "relaxed_in": "r²SCAN", "starting_structure": "a calculated one from the Materials Project"}, "values": {"filled_shells": {"Tb 5d": {"electrons_per_atom": 2.7, "centre_eV": -2.93, "lower_mark_eV": -5.9, "upper_mark_eV": -0.2}, "Cu 3d": {"electrons_per_atom": 9.7, "centre_eV": -3.05, "lower_mark_eV": -4.4, "upper_mark_eV": -2.1}, "Au 5d": {"electrons_per_atom": 9.6, "centre_eV": -4.84, "lower_mark_eV": -5.8, "upper_mark_eV": -2.8}}, "states_at_the_fermi_level_per_eV_per_atom": 0.51, "mean_states_per_eV_per_atom_in_ranges_from_the_fermi_level": {"−1.5 to 0 eV": 0.32, "−0.3 to 0 eV": 0.61, "0 to 0.3 eV": 0.35, "0 to 1.5 eV": 0.22}, "shares_at_the_fermi_level_percent": {"Tb 5d": 31, "Cu 3d": 22, "Au 5d": 1, "the rest": 45}, "states_at_the_fermi_level_per_eV_per_atom_of_its_element": {"Tb 5d": 0.94, "Cu 3d": 0.17, "Au 5d": 0.039}}, "ground_state": {"method": "r²SCAN", "program": "our DFT code", "energy_above_hull_meV_per_atom": 0, "magnetic_order_without_4f_moments": "none"}, "notes_on_the_results": {"notes": ["Within 1.5 eV of the Fermi level the density of states, per eV and atom and averaged over about 0.1 eV, is highest (0.63) at −0.20 eV. It stays above half of that from −0.53 to +0.72 eV. Unaveraged, it is under 0.002, as in a gap or a very light band, from about +1.29 to +1.49 eV.", "The rest of the states lies in shells that aren't named, such as most elements' outer s, or in no orbital, as between the atoms. At the Fermi level it is so large that the named shells are a poor description. Most metals' empty p shells aren't projected on, so their neighbours' counts and shares take in part of that weight."]}, "run_times": {"this_property": ["Our DFT code, r²SCAN single point with density of states (6 atoms, 9×9×9 k-mesh, 16×16×16 k-mesh for the density of states): 35 s on 4 vCPUs (AMD EPYC)."]}}